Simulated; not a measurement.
{"material": "amorphous Si₅₀La₃₉P₁₁ oxide", "nominal_atomic_percent": {"La": 13.64, "O": 65.03, "P": 3.85, "Si": 17.48}, "how_its_cells_were_made": "The learned potential PET-MAD-S 1.6 cooled 6 melts of about 103 atoms (starting temperature 3700 to 4100 K) at 81 to 91 K/ps, with its pressure corrected to DFT's, to 45% of their starting temperature, and then to 300 K in a few ps. VASP, in r²SCAN+rVV10 without spin, then relaxed each glass's atoms and volume at 0 K. Springs kept the hot anions from pairing. So fast a quench leaves more disorder than a real glass has, and the composition may really crystallise or unmix.", "cell": "Number 4 of 6. One cell's values scatter about the glass's.", "atoms_in_the_cell": {"La": 14, "O": 67, "P": 4, "Si": 18}, "structure": {"method": "A learned potential's quench, last relaxed in r²SCAN+rVV10 by our DFT code.", "cubic_cell_side_angstrom": 11.327, "positions_angstrom": {"La": [[2.94, 1.09, 10.13], [5.88, 8.19, 3.2], [0.31, 1.55, 7.16], [2.09, 7.55, 3.63], [6.24, 4.08, 8.61], [10.69, 4.0, 3.11], [8.22, 0.03, 8.68], [10.01, 9.48, 4.77], [9.28, 7.98, 9.67], [4.0, 11.14, 2.33], [9.42, 0.47, 1.2], [5.34, 4.51, 4.93], [9.73, 4.99, 7.45], [4.42, 0.58, 6.52]], "O": [[0.43, 1.7, 2.09], [1.71, 6.53, 6.39], [10.13, 10.08, 9.39], [5.49, 0.01, 4.39], [6.86, 1.81, 9.47], [10.79, 3.21, 8.9], [6.73, 0.82, 6.95], [1.29, 4.92, 10.64], [3.57, 8.61, 9.96], [9.3, 4.82, 4.95], [8.83, 7.34, 5.37], [10.85, 7.18, 7.68], [4.29, 7.03, 5.11], [8.53, 3.94, 9.45], [11.05, 5.98, 1.22], [1.59, 8.91, 7.58], [2.26, 11.19, 6.34], [1.42, 3.88, 1.85], [5.21, 7.19, 0.98], [7.84, 10.71, 11.07], [3.83, 9.03, 3.18], [10.68, 11.31, 3.39], [4.23, 10.82, 8.55], [3.68, 5.85, 10.89], [5.86, 9.75, 1.35], [7.79, 10.05, 3.83], [1.0, 0.16, 9.19], [3.22, 4.57, 8.68], [2.85, 4.21, 5.98], [0.38, 4.15, 6.57], [8.78, 2.75, 2.3], [5.41, 5.79, 7.09], [2.84, 10.43, 0.35], [11.04, 8.11, 2.88], [4.63, 8.33, 7.66], [1.08, 5.31, 4.23], [9.33, 7.98, 0.71], [6.46, 8.03, 6.0], [4.7, 2.82, 10.24], [11.21, 11.03, 0.29], [10.32, 6.01, 9.94], [7.31, 3.44, 6.47], [7.94, 1.27, 4.77], [6.18, 3.23, 3.28], [6.92, 6.02, 4.12], [11.07, 10.65, 6.51], [3.46, 5.91, 2.21], [7.99, 6.71, 7.86], [5.37, 0.44, 11.21], [0.34, 1.99, 4.56], [2.97, 1.86, 1.47], [9.4, 1.68, 10.36], [10.26, 3.83, 11.3], [9.19, 1.68, 7.1], [2.63, 7.74, 0.82], [6.7, 2.66, 0.69], [1.91, 0.24, 3.54], [6.01, 9.48, 9.84], [4.75, 3.04, 7.02], [1.9, 6.77, 8.97], [1.23, 2.32, 11.14], [9.16, 6.33, 2.86], [8.48, 9.24, 7.23], [7.02, 0.84, 2.44], [0.97, 9.02, 10.44], [2.52, 2.17, 7.84], [1.06, 9.07, 5.05]], "P": [[1.62, 2.52, 1.25], [9.72, 3.11, 9.98], [0.58, 0.9, 3.5], [3.82, 6.63, 0.93]], "Si": [[5.95, 1.95, 10.77], [2.5, 5.53, 9.78], [4.6, 9.31, 8.96], [1.12, 7.36, 7.68], [6.29, 10.34, 11.27], [8.51, 6.07, 4.33], [7.79, 1.88, 6.29], [7.17, 2.51, 2.25], [2.47, 9.0, 11.06], [11.11, 5.25, 11.08], [7.05, 0.16, 3.95], [7.91, 7.85, 6.71], [10.14, 7.25, 1.86], [0.18, 10.47, 10.15], [1.43, 5.04, 5.76], [1.23, 9.96, 6.38], [3.26, 3.53, 7.43], [5.08, 7.26, 6.5]]}}, "density": {"method": "The volume that VASP's r²SCAN+rVV10 gave after the learned potential's quench.", "known_error": "It was 4% from the measured density (root mean square) in 45 oxide glasses and dense films.", "g_per_cm3": 4.17}, "thermal_conductivity": {"method": "Calculated by the harmonic theory of Allen and Feldman, in r²SCAN+rVV10 without spin, by our plane-wave PAW DFT code. That relaxed the cell's atoms again at its volume, to 0.003 eV/Å, and found its force constants by perturbation theory, at 500 eV and Γ. They were interpolated to 4×4×4 wavevectors, with the long-ranged forces of the Born charges. A mode's diffusivity sums its couplings to the others by the heat flux, and we gave that sum's delta function a Gaussian's standard deviation of 1.2 meV, which is four spacings of the lower half of the modes. The modes have Bose–Einstein statistics, and the structure is frozen at every temperature. Anharmonicity, the long free paths of sound waves, any electrons' heat and a film's interfaces are left out.", "known_error": "It usually reads low, and it failed its check on films. For about 55 bulk oxide glasses at room temperature, it gave a median 0.8 of the measured value, and 0.65 to 1.1 for eight in ten. About a quarter of those were measured as diffusivities, which we multiplied by our own heat capacities. For 19 oxide and nitride films the median was 0.8 too, but that range was 0.5 to 1.6, and it predicted the changes between one laboratory's films no better than assuming none. In–Zn and In–Ga–Zn oxides read 0.45 to 0.75, and no oxide of Hf or Zr could be checked. Other temperatures are nearly unchecked, and the cold values can be much lower still, as Si₃N₄'s was at 100 K.", "at_300_k_w_per_m_k": 0.584, "along_x_y_and_z_at_300_k_w_per_m_k": [0.544, 0.566, 0.641], "by_temperature_w_per_m_k": {"100 K": 0.339, "150 K": 0.438, "200 K": 0.503, "250 K": 0.549, "300 K": 0.584, "400 K": 0.631, "500 K": 0.661, "600 K": 0.68}}, "dielectric_response": {"method": "Perturbation theory in r²SCAN+rVV10 by our DFT code, on a shifted 2×2×2 mesh, with the ions' part from the harmonic modes at Γ. One soft mode can dominate that part in a cell.", "known_error": "These weren't themselves checked against measurements. In 356 oxide cells both constants were a median 2% above those of a method in VASP, whose static constant erred by about 25% against measured oxides. That one was 1.6 to 1.8 times too high for five of nine films with much La or Zr, and only 0.4 to 0.6 of the four highest measured constants, those of Nb₂O₅, SrTa₂O₆, LaLuO₃ and a bismuth borate.", "electronic_dielectric_constant": 3.01, "static_dielectric_constant": 10.6, "mean_born_charges_e": {"La": 4.02, "O": -1.93, "P": 3.53, "Si": 3.27}}, "run_times": ["r²SCAN+rVV10 relaxation, perturbation theory with a field and Allen–Feldman sums in our DFT code (103 atoms): 555 s on 16 vCPUs (AMD EPYC)."]}